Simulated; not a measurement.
{"formula": "K2WF7", "space_group": "C2/c", "property": "refractive index and optical absorption", "method": {"name": "r²SCAN+U by independent particles, moved to HSE06's gap, without excitons, local fields, phonons or spin–orbit coupling", "program": "dft", "known_error": "We have no test on magnets, and in our tests on 54 other crystals with direct gaps over 1.2 eV, it missed the refractive index measured below the gap by 3% on average."}, "notes": ["In a magnet one shift for all transitions is crude, and those within an ion's own shell, which colour many such crystals, are missing. If p, d or f levels of W form a band edge, spin–orbit coupling mixes them, which can brighten a weak or forbidden transition, though not one that parity forbids, and can shrink the spread between polarisations.", "Spin–orbit coupling, which is left out, may change the gap and this spectrum.", "The onsets share the error of HSE06's gap. In our one test on a magnet of a 4d or 5d metal HSE06's gap was about 2 eV wider than the measured one, and in 44 magnetic insulators of 3d metals it missed by 0.7 eV on average.", "Coordinates of k are in the reciprocal axes of the conventional cell.", "The remaining notes are on the crystal's structure and ground state.", "The gap in r²SCAN+U may be too narrow, but a U on Mo or W can also open a gap in a crystal that is really a metal.", "The magnetic orders were compared without spin–orbit coupling, which is strong on W, and can change which is lowest.", "r²SCAN+U can choose the wrong magnetic order, or give one to a crystal that really has none.", "A U can give moments to a compound with one d electron that really has none, as it does the metal SrVO₃, and VO₂, whose ions really pair."], "caution": "Some of these results are doubtful; see the notes after them.", "values": {"refractive_index_at_long_wavelengths": 1.51, "electronic_permittivity": 2.27, "refractive_index_at_589_nm": 1.51, "refractive_index_at_589_nm_by_polarisation": {"at 7° from c": 1.48, "along b": 1.52, "nearly perpendicular to the bc plane": 1.54}, "birefringence_at_long_wavelengths": 0.021, "birefringence_at_589_nm": 0.058, "abbe_number": null, "onset_of_direct_absorption_at_1_per_μm_eV": 5.69, "onset_above_band_gap_eV": 3.73, "onset_of_direct_absorption_at_10_per_μm_eV": 6.0, "direct_absorption_at_589_nm_per_μm": 0.33, "efficiency_of_an_ideal_solar_cell_0.5_μm_thick_by_direct_absorption_percent": 1.8}, "structure": {"cell": {"a": 13.487, "b": 6.838, "c": 9.317, "beta": 129.99}, "sites": [["K", "8f", 0.1847, 0.0736, 0.2728], ["W", "4e", 0, 0.6113, 0.25], ["F", "4e", 0, 0.903, 0.25], ["F", "8f", 0.091, 0.355, 0.0155], ["F", "8f", 0.1159, 0.381, 0.3634], ["F", "8f", 0.1525, 0.318, 0.7828]], "relaxed_in": "r²SCAN+U (U = 3 eV on W)", "starting_structure": "a calculated one from the Alexandria database"}, "ground_state": {"method": "r²SCAN+U", "program": "dft", "energy_above_hull_meV_per_atom": 31, "magnetic_order": "ferromagnetic", "kind_of_order_is_decided_in_this_method": false}, "notes_on_the_results": {"notes": ["The least direct gap is 1.96 eV, as in HSE06. That is also its band gap.", "The transition across r²SCAN+U's least direct gap, at the zone-boundary point k = (1, 0, 0), is forbidden or nearly so: its Kane energy 2|p|²/m is under 0.01 eV. No transition at that point up to 3.0 eV higher has a mean Kane energy of 1 eV.", "Direct absorption that is under 1 per μm, but can still matter in a thick piece, begins at the least direct gap of 1.96 eV.", "Some polarisation reaches 1 per μm at 2.00 eV, and each has done so by 5.69 eV. But they don't all reach it at once until 5.84 eV.", "Up to 9 eV, the mean ε₂, smoothed by 0.1 eV, has peaks of 1.4 at 6.5 eV, 0.92 at 7.2 eV and 0.88 at 8.1 eV.", "Light of 589 nm lies above the direct gap, so the index there is the real part of a complex one, which we haven't tested and which can change fast with the wavelength. The mean index rises by 0.0004 from 656 to 486 nm, for an Abbe number of 1161.7, which doesn't count, since the crystal absorbs at or near those wavelengths.", "Sunlight (AM1.5G) offers 15.6 mA/cm² above the band gap of 1.96 eV, of which a film 500 nm thick on a mirror, with no reflection at its front, absorbs 1.2. With only the radiative loss of a perfect absorber with that gap, a film's efficiency would be 1.8%.", "The remaining notes are on the crystal's structure and ground state.", "The crystal lies 31 meV per atom above another structure of this formula, one built by analogy with a form of K₂NbF₇, in space group P2_1/c.", "The magnetic order is undecided, since the lowest states are too close to rank with confidence.", "The gap depends on the order: in r²SCAN+U and on the same k-points, another state, with opposed spins and no net moment, has a gap that is 0.11 eV wider."]}, "run_times": {"this_property": ["HSE06 single point with band energies, 2 runs (20 atoms, 3×3×3 k-mesh, bands at 7 k-points, spin-polarised): 54 to 59 s each on 16 vCPUs (Intel Xeon).", "PBEsol+U single point, 2 runs (20 atoms, 12 k-points, spin-polarised): 14 to 18 s each on 4 vCPUs (Intel Xeon).", "PBEsol+U search for the lowest filling of the orbitals (20 atoms, 12 k-points, spin-polarised, light settings): 2.4 min on 4 vCPUs (Intel Xeon).", "r²SCAN+U single point with independent-particle optics (20 atoms, 135 k-points, 159 bands, k·p interpolation between the k-points, spin-polarised): 87 s on 16 vCPUs (Intel Xeon).", "r²SCAN+U single point with independent-particle optics (20 atoms, 135 k-points, 1 k-point for the optics, 41 empty bands, spin-polarised): 47 s on 16 vCPUs (Intel Xeon).", "Together these used 78 vCPU-minutes."]}}